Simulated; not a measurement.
{"formula": "MnAu4", "space_group": "I4/mmm", "property": "plasma frequency and Fermi velocity", "method": {"name": "r²SCAN", "program": "The DFT code and BoltzTraP2 26.3.1", "known_error": "In our tests on 28 metals, its plasma frequencies missed the measured ones by 13% in the median and were mostly too high, most of all in the magnets Fe and FeSn, at 1.7 and 2.6 times the measured."}, "notes": ["BoltzTraP2 interpolated the bands from 816 irreducible k-points. The sums over the Fermi surface are at 300 K, without spin–orbit coupling. The plasma frequency is Drude's, unscreened. All electrons are taken to have one mean free path λ, which isn't calculated. Correlations that make electrons heavier are left out.", "These are the figures of the magnetic order that is given, and can change much with that order.", "The remaining notes are on the crystal's structure and ground state.", "r²SCAN can give a metal moments that are too large, or that the real one lacks, and can choose the wrong order."], "caution": "The crystal's structure or ground state is in some doubt; see the notes after the results.", "structure": {"cell": {"a": 2.997, "c": 19.069}, "sites": [["Mn", "2a", 0, 0, 0], ["Au", "4e", 0, 0, 0.1985], ["Au", "4e", 0, 0, 0.4075]], "relaxed_in": "r²SCAN", "starting_structure": "a calculated one from the Alexandria database"}, "values": {"plasma_frequency_eV": 6.35, "rms_fermi_velocity_1e5_m_per_s": 8.98, "resistivity_times_mean_free_path_1e-16_ohm_m2": 11.5, "lowest_plasma_frequency_eV": 6.06, "highest_plasma_frequency_eV": 6.49, "resistivity_times_mean_free_path_along_best_axis_1e-16_ohm_m2": 10.7, "resistivity_times_mean_free_path_along_worst_axis_1e-16_ohm_m2": 13.6}, "ground_state": {"method": "r²SCAN", "program": "dft", "energy_above_hull_meV_per_atom": 54, "magnetic_order": "antiferromagnetic", "kind_of_order_is_decided_in_this_method": false}, "notes_on_the_results": {"notes": ["The plasma frequency is 6.49 eV in the ab plane and 6.06 along c, with a root mean square of 6.35. On their own k-mesh, these sums have 0.33 states per eV and atom at the Fermi level.", "The resistivity times λ is 10.7 × 10⁻¹⁶ Ω m² in the ab plane and 13.6 along c, with a harmonic mean of 11.5.", "The remaining notes are on the crystal's structure and ground state.", "Started from a learned potential's guess instead, DFT relaxes the crystal into another form, with space group I4/mmm and 17.20 Å³ per atom, which is 38 meV per atom lower.", "The crystal lies 54 meV per atom above another structure of this formula, one from the Materials Project in space group I4/m."]}, "run_times": {"this_property": ["r²SCAN single point with band energies, 9 runs (10 atoms, 576 k-points, spin-polarised): from 11 s (bands at 63 k-points) to 73 s (bands at 320 k-points) on 16 vCPUs (Intel Xeon), summing to 6.2 min.", "BoltzTraP2, band interpolation and Boltzmann transport, 4 runs (10 atoms, 20 bands): from 24 s (63 irreducible k-points) to 27 s (816 irreducible k-points) on 4 vCPUs (AMD EPYC), summing to 1.7 min.", "Together these used 1.8 vCPU-hours."]}}